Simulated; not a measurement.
{"material": "amorphous La₅₁Ti₄₉ oxide", "family": "optical oxide films and glasses", "design": {"base": "Ti", "second": "La", "second_percent": 51, "third": null, "third_percent": 0, "fourth": null, "fourth_percent": 0}, "nominal_atomic_percent": {"La": 18.58, "O": 63.57, "Ti": 17.85}, "method": "One cell of this glass, which learned potentials quenched from the melt and DFT then relaxed. One cell's values scatter about the glass's. Springs kept the hot anions from pairing. So fast a quench leaves more disorder than a real glass has, and the composition may really crystallise or unmix. VASP then calculated the cells in r²SCAN+rVV10 at one k-point, without spin. A learned potential proposes how the ions follow a strain or a field, and directions in which it slides are pinned. That can leave one cell's modulus a fifth too high. The moduli are Voigt's averages, an upper bound. Neighbours are counted within 1.32 times the cation's usual distance to its three nearest anions, and their means are over the cations. The mean bond length averages each kind of bond's median. The formation energy is from the elements' crystals and molecules, with no correction. The electrons' responses are plain r²SCAN's. The spectrum is of independent electrons on a finer mesh, with the empty bands raised by HSE06's shift. Tauc's line is fitted where α is 30,000 to 200,000 per cm, and no gap is given where it ends well below the cells' lowest transitions. The index is at 633 nm, from ε∞ in a finite field, with that spectrum's dispersion.", "check_against_measurements": {"summary": "Against measurements on dense films and bulk glasses of oxides and oxynitrides, this method's mean error, and its root-mean-square error in a change, were: density 1% low and 5% (45 cases); Young's modulus 18% low and 21% (29 cases); index 1% high and 3% (34 cases); dielectric constant κ 3% low and 37% (76 cases); Tauc gap 13% low and 23% (31 cases, and 1 with no value). Over amorphous materials of all sorts, they were 1% high and 2% for 50 bond lengths, and 1% high and 13% for 53 coordination numbers. No formation energy or thermal conductivity was compared.", "properties": {"density": {"bar": "met", "least_change_taken_as_resolved": "12%"}, "Young's modulus": {"bar": "missed, with an error in a change of 21% (23% among films), against a bar of 11% and 64% for predicting no change", "least_change_taken_as_resolved": "26%"}, "refractive index": {"bar": "missed, with an error in a change of 4.1% among films, against a bar of 3.5% and 19% for predicting no change", "least_change_taken_as_resolved": "7%"}, "dielectric constant κ": {"bar": "missed, with an error in a change of 37% (45% among films), against a bar of 15% and 90% for predicting no change", "least_change_taken_as_resolved": "57%"}, "Tauc gap": {"bar": "missed, with an error in a change of 23%, against a bar of 9% and 39% for predicting no change", "least_change_taken_as_resolved": "26%"}, "mean bond length": {"bar": "missed, with an error in a change of 2.7% among films, against a bar of 2% and 22% for predicting no change", "least_change_taken_as_resolved": "4%"}, "mean coordination number": {"bar": "missed, with an error in a change of 13% (15% among films), against a bar of 10% and 69% for predicting no change", "least_change_taken_as_resolved": "17%"}}}, "known_limit": "In the comparison with measurements, five of nine films with much La or Zr had a calculated κ of 1.6 to 1.8 times the measured one, though two of LaLuO₃ had a third too little. So a rise in κ that comes from adding either may not be real.", "atoms_in_the_cell": {"La": 18, "O": 61, "Ti": 17}, "density_g_per_cm3": 5.451, "youngs_modulus_gpa": 91.566, "mean_coordination": 6.714, "mean_bond_length_angstrom": 2.297, "formation_energy_ev_per_atom": -3.6, "bulk_modulus_gpa": 102.421, "shear_modulus_gpa": 33.888, "failures": [], "structure_from_the_learned_potential": {"cubic_cell_side_angstrom": 11.086, "positions_angstrom": {"La": [[6.392, 0.208, 4.371], [4.289, 5.412, 1.515], [8.128, 6.36, 1.611], [2.097, 2.172, 0.182], [5.957, 1.931, 0.594], [1.275, 5.602, 3.22], [11.013, 9.068, 1.29], [4.162, 2.131, 7.903], [6.361, 6.196, 9.383], [0.915, 4.166, 7.038], [7.929, 3.423, 6.547], [0.703, 5.794, 10.762], [10.147, 2.408, 3.101], [1.092, 10.135, 8.817], [9.324, 7.075, 7.735], [4.351, 5.48, 5.829], [3.069, 2.453, 4.164], [0.191, 9.363, 5.087]], "O": [[6.579, 4.44, 2.045], [4.835, 10.453, 7.809], [8.3, 10.046, 8.399], [6.812, 7.307, 6.967], [6.058, 8.652, 9.233], [6.445, 11.081, 1.947], [10.368, 0.629, 4.694], [4.817, 4.698, 8.203], [4.408, 3.733, 10.824], [3.078, 3.563, 6.299], [6.676, 0.049, 10.089], [10.274, 2.639, 6.78], [1.273, 9.379, 3.111], [7.521, 9.025, 0.817], [7.924, 4.907, 10.836], [2.504, 7.15, 1.434], [0.93, 3.477, 4.143], [5.834, 7.222, 1.745], [10.393, 6.81, 1.151], [1.13, 8.141, 10.421], [9.367, 10.338, 2.612], [7.571, 6.431, 4.205], [7.032, 9.018, 3.525], [10.385, 5.132, 8.962], [2.364, 9.154, 6.47], [7.912, 4.853, 8.282], [9.638, 4.915, 3.209], [3.978, 6.407, 10.381], [8.399, 7.569, 9.826], [2.214, 9.935, 0.86], [10.321, 3.37, 10.94], [4.389, 9.734, 3.034], [3.224, 9.236, 9.4], [8.782, 2.067, 9.302], [6.08, 4.073, 5.245], [4.708, 9.289, 0.356], [2.947, 1.133, 2.151], [1.957, 6.272, 5.805], [8.076, 0.909, 6.612], [7.928, 2.451, 4.114], [8.397, 1.564, 1.038], [2.388, 0.65, 7.35], [2.124, 5.933, 8.49], [10.758, 10.595, 7.099], [0.39, 7.925, 7.54], [0.442, 1.041, 9.827], [8.981, 8.239, 5.572], [2.299, 3.434, 9.136], [4.104, 0.868, 10.189], [4.588, 1.006, 5.66], [1.903, 4.373, 1.162], [9.756, 5.331, 6.089], [5.824, 9.294, 5.687], [3.572, 4.905, 3.683], [2.383, 0.057, 4.573], [4.129, 7.447, 7.291], [0.058, 1.297, 1.301], [5.357, 2.234, 3.075], [6.429, 2.118, 8.182], [10.822, 7.215, 4.028], [9.396, 10.509, 10.879]], "Ti": [[7.607, 0.819, 8.574], [7.273, 8.06, 5.066], [10.091, 1.422, 10.894], [9.934, 0.909, 6.379], [3.52, 4.837, 9.434], [9.059, 4.056, 9.72], [5.458, 8.669, 7.376], [8.245, 10.775, 1.37], [6.533, 3.487, 3.572], [7.784, 9.294, 9.936], [4.705, 10.261, 9.766], [2.88, 8.363, 0.091], [9.447, 6.15, 4.519], [2.114, 7.349, 7.229], [5.81, 9.032, 1.896], [3.26, 10.774, 6.151], [2.751, 10.455, 2.685]]}}, "structure_relaxed_by_dft": {"cubic_cell_side_angstrom": 10.933, "positions_angstrom": {"La": [[6.302, 0.528, 4.557], [4.224, 5.592, 1.493], [8.172, 6.178, 1.547], [2.223, 1.938, 0.265], [6.291, 2.569, 0.403], [0.955, 5.599, 3.074], [0.008, 8.735, 1.18], [4.235, 2.092, 7.518], [6.335, 6.191, 9.45], [0.834, 3.756, 6.766], [7.71, 3.578, 6.432], [0.907, 5.401, 10.475], [9.986, 2.109, 3.553], [1.058, 10.086, 8.689], [9.415, 6.861, 7.713], [4.324, 5.406, 5.786], [2.938, 2.519, 3.803], [10.717, 9.316, 4.736]], "O": [[6.503, 4.49, 2.073], [5.429, 10.783, 8.036], [8.372, 10.276, 8.339], [6.543, 7.259, 7.113], [6.116, 8.668, 9.269], [6.614, 10.464, 2.456], [8.905, 0.1, 4.956], [4.956, 4.691, 7.932], [4.721, 4.249, 10.576], [2.955, 3.474, 6.044], [6.719, 0.042, 10.365], [9.835, 2.287, 6.344], [1.453, 9.269, 2.977], [7.758, 8.858, 0.893], [7.786, 4.593, 10.734], [2.412, 7.251, 1.277], [0.834, 3.582, 4.182], [5.969, 7.046, 0.946], [10.491, 6.385, 1.002], [1.143, 7.866, 9.907], [9.595, 10.174, 2.641], [7.251, 5.72, 4.973], [6.913, 7.788, 3.39], [10.487, 4.853, 8.671], [2.093, 9.255, 5.945], [7.984, 4.969, 8.236], [9.397, 4.763, 3.222], [3.679, 6.53, 9.995], [8.518, 7.583, 9.727], [1.969, 9.846, 0.42], [10.296, 3.465, 10.853], [4.4, 8.859, 3.022], [3.437, 9.333, 9.096], [8.688, 2.09, 9.317], [5.6, 3.279, 5.518], [4.475, 9.297, 0.583], [3.069, 0.648, 2.243], [2.077, 6.428, 5.119], [7.338, 1.209, 6.764], [7.672, 2.648, 4.118], [8.415, 1.53, 1.295], [2.238, 0.826, 7.433], [2.389, 5.772, 7.739], [10.648, 10.458, 6.88], [0.45, 7.819, 7.167], [0.502, 1.114, 9.816], [8.763, 7.866, 5.57], [2.447, 3.444, 9.105], [4.182, 1.035, 10.241], [3.987, 0.794, 5.311], [2.133, 4.185, 1.374], [9.927, 5.228, 5.918], [6.129, 9.319, 5.756], [4.281, 4.614, 3.623], [1.149, 0.809, 4.65], [4.023, 7.757, 6.913], [0.181, 1.521, 1.479], [5.336, 2.179, 2.804], [6.207, 2.405, 8.869], [10.214, 7.226, 3.583], [9.447, 10.414, 10.828]], "Ti": [[7.047, 0.848, 8.605], [7.022, 7.723, 5.262], [10.04, 1.508, 0.015], [9.21, 0.578, 6.638], [3.565, 4.876, 9.038], [9.022, 3.902, 9.553], [5.407, 8.798, 7.43], [8.268, 10.596, 1.555], [6.101, 3.582, 3.599], [7.923, 9.3, 9.907], [4.81, 10.309, 9.96], [2.826, 8.133, 10.593], [9.13, 5.982, 4.523], [2.114, 7.386, 6.632], [5.902, 8.679, 2.017], [2.346, 0.092, 5.773], [2.956, 9.809, 2.105]]}}, "run_times": ["melt and quench on the learned potential PET-MAD-S 1.6, 6 runs (96 to 99 atoms): 5,358 to 8,817 s each on 4 vCPUs (AMD EPYC, Intel Xeon).", "r²SCAN+rVV10 relaxation in VASP, 6 runs (96 to 99 atoms): 507 to 3,261 s each on 16 vCPUs (AMD EPYC, Intel Xeon).", "r²SCAN response to a field in VASP, 4 runs (96 to 99 atoms): 2,466 to 3,696 s each on 16 vCPUs (AMD EPYC).", "r²SCAN+rVV10 force constants in VASP, 4 runs (96 to 99 atoms): 805 to 1,893 s each on 16 vCPUs (AMD EPYC, Intel Xeon).", "r²SCAN+rVV10 elastic constants in VASP, 6 runs (96 to 99 atoms): 1,352 to 4,279 s each on 16 vCPUs (AMD EPYC, Intel Xeon).", "HSE06 levels in VASP, 4 runs (96 to 99 atoms): 352 to 759 s each on 16 vCPUs (AMD EPYC, Intel Xeon).", "r²SCAN optical spectrum in VASP, 4 runs (96 to 99 atoms): 988 to 1,725 s each on 16 vCPUs (AMD EPYC, Intel Xeon)."]}